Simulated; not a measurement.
{"formula": "HfO2", "space_group": "P4_2/nmc", "property": "a dopant's or impurity's charge states, levels and formation energy", "of": {"defect": "interstitial Au"}, "series": ["Guests between the atoms in HfO2 (P4_2/nmc)", "Au between the atoms in different crystals"], "results": {"r²SCAN": {"method": {"name": "r²SCAN supercell at one k-point, searched from several starting structures in PBEsol, corrected for its size, and set against HSE06's band edges", "program": "VASP 6.6.1 for the supercells and the alignment of the band edges, and our DFT code for the host's permittivities, gap in HSE06 and competing phases, with our own scripts for the search, the relaxations and the size correction", "known_error": "As it's run here, against 10 measured levels of interstitials (all in Si or Ge), this method was 0.08 eV off on average, or 7% of the gap (18% at worst), where guessing mid-gap is 27% off. Any that it didn't find in the gap (2) count as at its edge. That passed our mark. As it's run here, against 33 measured levels of 4d and 5d metals on a site (21 in Si or Ge), this method was 0.18 eV off on average, or 14% of the gap (35% at worst), and mostly too high, where guessing mid-gap is 26% off. Any that it didn't find in the gap (5) count as at its edge. That passed our mark. The tests of the method as it's run here weren't blind: the calculation, and our rules for which values count, were refined after results on those cases had been seen, though nothing was fitted to them. Formation energies were checked only for 8 interstitial 3d metals in Si, and were 0.43 eV (16%) from measured ones on average, and mostly too low.", "formation_energies": "They are VASP's, and aren't shifted to our DFT code's, since no repeat in that code gave one. Only one of the host's elements is set by our DFT code's formation energy of the host. VASP's PAW files here are lighter, and on 247 binary compounds such files' formation energies differed from our DFT code's by 2% on average, but by up to 0.6 eV an ion in oxides."}, "values": {"stable_charges": null, "transition_levels": null, "formation_energy_with_fermi_level_at_valence_band_top_eV": null, "formation_energy_with_fermi_level_in_mid_gap_eV": null}}, "HSE06": {"method": {"name": "HSE06 supercell at one k-point, with the atoms relaxed from where r²SCAN left them after a search in PBEsol, and corrected for its size", "program": "Our DFT code, after the semilocal runs in VASP 6.6.1, with our own scripts for the search, the relaxations and the size correction", "known_error": "As it's run here, against 9 measured levels of interstitials (all in Si or Ge), this method was 0.13 eV off on average, or 12% of the gap (28% at worst), where guessing mid-gap is 26% off. Any that it didn't find in the gap (2) count as at its edge. That missed our pass mark, since it lacked over a fifth of the levels. It gave no value for 1 more. As it's run here, against 33 measured levels of 4d and 5d metals on a site (21 in Si or Ge), this method was 0.12 eV off on average, or 10% of the gap (32% at worst), and mostly too high, where guessing mid-gap is 26% off. Any that it didn't find in the gap (6) count as at its edge. That passed our mark. The tests of the method as it's run here weren't blind: the calculation, and our rules for which values count, were refined after results on those cases had been seen, though nothing was fitted to them."}, "values": {"stable_charges": null, "transition_levels": null}}, "DD-RSH-CAM": {"method": {"name": "DD-RSH-CAM supercell at one k-point, with the atoms relaxed from where r²SCAN left them after a search in PBEsol, and corrected for its size", "program": "Our DFT code, after the semilocal runs in VASP 6.6.1, with our own scripts for the search, the relaxations and the size correction", "known_error": "As it's run here, against 9 measured levels of interstitials (all in Si or Ge), this method was 0.23 eV off on average, or 20% of the gap (54% at worst), and mostly too high, where guessing mid-gap is 26% off. Any that it didn't find in the gap (2) count as at its edge. That missed our pass mark, since it lacked over a fifth of the levels. It gave no value for 1 more. As it's run here, against 31 measured levels of 4d and 5d metals on a site (21 in Si or Ge), this method was 0.17 eV off on average, or 13% of the gap (32% at worst), and mostly too high, where guessing mid-gap is 25% off. Any that it didn't find in the gap (6) count as at its edge. That passed our mark. It gave no value for 2 more. The tests of the method as it's run here weren't blind: the calculation, and our rules for which values count, were refined after results on those cases had been seen, though nothing was fitted to them."}, "values": {"stable_charges": null, "transition_levels": null}}}, "explaining_quantities": {"about": "These are for the first supercell, and the charges that came out stable, except those whose energy is only an estimate. Each functional relaxes from the last one's structure, and stops once it's predicted to gain under 8 meV more (16 in r²SCAN, after its first step), so distances may be a few hundredths of an Å off its own minimum, or still the last one's. One k-point can split bonds that should be equal, by as much as 6% for a soft centre in a narrow gap, and so a splitting of that size doesn't show a real distortion. A guest's move off its site may be false too. Orbitals are Kohn–Sham ones at the supercell's one k-point, which misses the band edges, and count from that functional's own valence-band top with no correction for the cell's charge, so they aren't transition levels. The nearest atoms needn't all be bonded.", "host_band_edges_on_r²SCAN's_structure_with_the_mean_potentials_aligned": {"r²SCAN": {"valence_band_top_eV": 0.0, "conduction_band_bottom_eV": 5.25}, "HSE06": {"valence_band_top_eV": -0.68, "conduction_band_bottom_eV": 5.68}}, "r²SCAN": {"moments_and_shares": "within VASP's atomic spheres", "by_charge": {"+4": {"is_settled": false, "nearest_atoms_Å": {"O": [1.98, 1.98, 1.98, 2.02, 2.19, 2.26]}, "largest_move_of_a_host_atom_Å": 0.72, "the_cell's_moment_μB": 1, "moment_on_the_guest_μB": 0.31, "highest_filled_orbital": {"eV": 0.52, "percent_on_the_guest": 33}, "lowest_empty_orbital": {"eV": 1.53, "percent_on_the_guest": 36}}, "+3": {"is_settled": false, "nearest_atoms_Å": {"O": [1.97, 1.98, 2.0, 2.01, 2.4]}, "largest_move_of_a_host_atom_Å": 0.58, "the_cell's_moment_μB": 0, "highest_filled_orbital": {"eV": 0.34}, "lowest_empty_orbital": {"eV": 2.41, "percent_on_the_guest": 44}}, "+1": {"is_settled": false, "nearest_atoms_Å": {"O": [2.27, 2.28, 2.32, 2.34, 2.45, 2.45, 2.46, 2.48], "Hf": [2.73, 2.73, 2.75, 2.77]}, "largest_move_of_a_host_atom_Å": 0.44, "the_cell's_moment_μB": 0, "highest_filled_orbital": {"eV": 1.1, "percent_on_the_guest": 50}, "lowest_empty_orbital": {"eV": 4.26, "percent_on_the_guest": 28}}, "0": {"is_settled": false, "nearest_atoms_Å": {"O": [2.28, 2.41, 2.45, 2.47, 2.61, 2.64, 2.68, 2.85], "Hf": [2.58, 2.61]}, "largest_move_of_a_host_atom_Å": 1.09, "the_cell's_moment_μB": 1, "moment_on_the_guest_μB": 0.25, "highest_filled_orbital": {"eV": 2.59, "percent_on_the_guest": 32}, "lowest_empty_orbital": {"eV": 3.15, "percent_on_the_guest": 31}}, "-1": {"is_settled": false, "nearest_atoms_Å": {"O": [2.51, 2.54, 2.54, 2.57, 2.57, 2.58, 2.58, 2.58], "Hf": [2.65, 2.66, 2.68, 2.69]}, "largest_move_of_a_host_atom_Å": 0.73, "the_cell's_moment_μB": 0, "highest_filled_orbital": {"eV": 2.44, "percent_on_the_guest": 30}, "lowest_empty_orbital": {"eV": 4.93, "percent_on_the_guest": 10}}, "-2": {"is_settled": false, "nearest_atoms_Å": {"O": [2.46, 2.5, 2.58, 2.63, 2.82, 2.83, 2.97, 3.07], "Hf": [2.58, 2.58]}, "largest_move_of_a_host_atom_Å": 1.96, "the_cell's_moment_μB": 1, "moment_on_the_guest_μB": 0.0, "highest_filled_orbital": {"eV": 3.38, "percent_on_the_guest": 0}, "lowest_empty_orbital": {"eV": 4.69, "percent_on_the_guest": 7}}, "-3": {"is_settled": false, "nearest_atoms_Å": {"O": [2.44, 2.53, 2.63, 2.64, 2.84, 2.86], "Hf": [2.55, 2.56]}, "largest_move_of_a_host_atom_Å": 1.95, "the_cell's_moment_μB": 2, "moment_on_the_guest_μB": 0.08, "highest_filled_orbital": {"eV": 3.93, "percent_on_the_guest": 15}, "lowest_empty_orbital": {"eV": 4.38, "percent_on_the_guest": 10}}}}, "HSE06": {"moments_and_shares": "Hirshfeld's and Voronoi's, in our DFT code", "by_charge": {"+4": {"is_settled": false, "nearest_atoms_Å": {"O": [1.95, 1.96, 1.96, 1.99, 2.16, 2.24]}, "largest_move_of_a_host_atom_Å": 0.72, "the_cell's_moment_μB": 1, "moment_on_the_guest_μB": 0.34, "highest_filled_orbital": {"eV": 0.57, "percent_on_the_guest": 28}, "lowest_empty_orbital": {"eV": 2.72, "percent_on_the_guest": 33}}, "+3": {"is_settled": false, "nearest_atoms_Å": {"O": [1.94, 1.96, 1.97, 1.99, 2.39]}, "largest_move_of_a_host_atom_Å": 0.58, "the_cell's_moment_μB": 0, "highest_filled_orbital": {"eV": 0.34}, "lowest_empty_orbital": {"eV": 3.89, "percent_on_the_guest": 40}}, "+1": {"is_settled": false, "nearest_atoms_Å": {"O": [2.27, 2.27, 2.31, 2.32, 2.44, 2.44, 2.44, 2.46], "Hf": [2.73, 2.73, 2.75, 2.76]}, "largest_move_of_a_host_atom_Å": 0.42, "the_cell's_moment_μB": 0, "highest_filled_orbital": {"percent_on_the_guest": 42}, "lowest_empty_orbital": {"eV": 5.51}}, "-1": {"is_settled": false, "nearest_atoms_Å": {"O": [2.5, 2.53, 2.53, 2.56, 2.57, 2.58, 2.58, 2.58], "Hf": [2.65, 2.66, 2.68, 2.69]}, "largest_move_of_a_host_atom_Å": 0.73, "the_cell's_moment_μB": 0, "highest_filled_orbital": {"eV": 2.96, "percent_on_the_guest": 29}, "lowest_empty_orbital": {"eV": 5.97, "percent_on_the_guest": 12}}, "-2": {"is_settled": false, "nearest_atoms_Å": {"O": [2.44, 2.49, 2.58, 2.65, 2.81, 2.82, 2.98], "Hf": [2.56, 2.58, 2.61]}, "largest_move_of_a_host_atom_Å": 1.98, "the_cell's_moment_μB": 1, "moment_on_the_guest_μB": 0.01, "highest_filled_orbital": {"eV": 3.81, "percent_on_the_guest": 1}, "lowest_empty_orbital": {"eV": 5.68, "percent_on_the_guest": 12}}, "-3": {"is_settled": false, "nearest_atoms_Å": {"O": [2.44, 2.47, 2.61, 2.66, 2.8, 2.8, 3.0], "Hf": [2.58, 2.58, 2.66]}, "largest_move_of_a_host_atom_Å": 2.0, "the_cell's_moment_μB": 0, "highest_filled_orbital": {"eV": 3.89, "percent_on_the_guest": 2}, "lowest_empty_orbital": {"eV": 5.41, "percent_on_the_guest": 16}}}}, "DD-RSH-CAM": {"moments_and_shares": "Hirshfeld's and Voronoi's, in our DFT code", "by_charge": {"+4": {"is_settled": false, "nearest_atoms_Å": {"O": [1.95, 1.96, 1.96, 1.99, 2.16, 2.25]}, "largest_move_of_a_host_atom_Å": 0.72, "the_cell's_moment_μB": 1, "moment_on_the_guest_μB": 0.32, "highest_filled_orbital": {"eV": 0.34, "percent_on_the_guest": 26}, "lowest_empty_orbital": {"eV": 3.73, "percent_on_the_guest": 32}}, "+3": {"is_settled": false, "nearest_atoms_Å": {"O": [1.94, 1.96, 1.97, 1.99, 2.39]}, "largest_move_of_a_host_atom_Å": 0.58, "the_cell's_moment_μB": 0, "highest_filled_orbital": {"eV": 0.3, "percent_on_the_guest": 19}, "lowest_empty_orbital": {"eV": 4.89, "percent_on_the_guest": 40}}, "+1": {"is_settled": false, "nearest_atoms_Å": {"O": [2.27, 2.27, 2.31, 2.32, 2.44, 2.44, 2.44, 2.46], "Hf": [2.73, 2.73, 2.75, 2.76]}, "largest_move_of_a_host_atom_Å": 0.42, "the_cell's_moment_μB": 0, "highest_filled_orbital": {"eV": 1.05, "percent_on_the_guest": 39}, "lowest_empty_orbital": {"eV": 6.56}}, "-1": {"is_settled": false, "nearest_atoms_Å": {"O": [2.5, 2.52, 2.53, 2.55, 2.57, 2.58, 2.58, 2.58], "Hf": [2.66, 2.66, 2.68, 2.69]}, "largest_move_of_a_host_atom_Å": 0.72, "the_cell's_moment_μB": 0, "highest_filled_orbital": {"eV": 3.33, "percent_on_the_guest": 30}, "lowest_empty_orbital": {"eV": 6.97, "percent_on_the_guest": 12}}, "-2": {"is_settled": false, "nearest_atoms_Å": {"O": [2.45, 2.49, 2.58, 2.65, 2.81, 2.81, 2.98, 3.06], "Hf": [2.57, 2.59, 2.61]}, "largest_move_of_a_host_atom_Å": 1.98, "the_cell's_moment_μB": 1, "moment_on_the_guest_μB": 0.01, "highest_filled_orbital": {"eV": 4.13, "percent_on_the_guest": 1}, "lowest_empty_orbital": {"eV": 6.63, "percent_on_the_guest": 11}}, "-3": {"is_settled": false, "nearest_atoms_Å": {"O": [2.47, 2.49, 2.66, 2.79, 2.8, 2.98], "Hf": [2.57, 2.59, 2.65, 3.07]}, "largest_move_of_a_host_atom_Å": 1.99, "the_cell's_moment_μB": 0, "highest_filled_orbital": {"eV": 4.32, "percent_on_the_guest": 3}, "lowest_empty_orbital": {"eV": 6.39, "percent_on_the_guest": 16}}}}}, "structure": {"host": {"relaxed_in": "r²SCAN", "relaxed_by": "our DFT code", "origin_choice": 2, "cell": {"a": 3.576, "c": 5.202}, "sites": [["Hf", "2a", 0.75, 0.25, 0.75], ["O", "4d", 0.25, 0.25, 0.0538]], "starting_structure": "a calculated one from the Materials Project"}, "defect_in_r²SCAN": {"supercell_vectors_Å": [[3.576, 7.153, -5.202], [3.576, 7.153, 5.202], [7.153, -3.576, -5.202]], "the_16_nearest_atoms_from_the_guest_by_charge_Å": {"+4, not settled": [["O", -1.97, -0.05, -0.19], ["O", -0.03, 1.52, -1.28], ["O", 1.98, -0.01, -0.19], ["O", 0.0, -1.56, 1.29], ["O", 0.11, -1.7, -1.37], ["O", 0.02, 1.71, 1.47], ["Hf", 0.01, -0.08, -2.66], ["Hf", -1.99, 1.85, 0.82], ["Hf", 2.01, 1.9, 0.82], ["Hf", 2.03, -1.93, 0.76], ["Hf", -2.01, -1.98, 0.76], ["O", -1.82, 0.01, 2.29], ["O", 1.84, -0.02, 2.29], ["Hf", 0.01, -0.01, 3.29], ["O", -1.93, -0.14, -3.05], ["O", 1.94, 0.06, -3.05]], "+3, not settled": [["O", -1.48, -0.03, 1.29], ["O", 0.09, -1.97, 0.24], ["O", 0.05, 1.99, 0.19], ["O", 1.6, 0.0, -1.23], ["O", 1.88, 0.41, 1.44], ["O", -2.11, 0.04, -1.42], ["Hf", 0.21, 0.04, 2.63], ["Hf", -1.84, -1.93, -0.72], ["Hf", -1.86, 1.99, -0.74], ["O", -0.18, -1.74, -2.23], ["Hf", 2.09, 1.94, -0.46], ["O", -0.24, 1.77, -2.28], ["Hf", 2.07, -1.97, -0.56], ["Hf", 0.06, 0.02, -3.28], ["O", -0.12, 1.92, 3.08], ["O", 0.1, -1.9, 3.11]], "+1, not settled": [["O", 2.12, -0.02, -0.81], ["O", -0.05, -2.13, 0.81], ["O", -0.03, 2.17, 0.83], ["O", -2.16, 0.05, -0.88], ["O", -0.02, 1.73, -1.74], ["O", -1.76, 0.11, 1.7], ["O", 1.7, 0.14, 1.77], ["O", -0.15, -1.73, -1.76], ["Hf", 1.91, 1.94, -0.03], ["Hf", 1.91, -1.95, 0.02], ["Hf", -1.96, -1.93, -0.1], ["Hf", -1.97, 1.94, 0.05], ["Hf", -0.04, 0.05, 2.86], ["Hf", -0.09, 0.01, -2.88], ["O", 1.8, 0.09, -3.54], ["O", 0.02, -1.85, 3.53]], "0, not settled": [["O", -0.08, -2.28, 0.06], ["O", -1.82, 0.89, 1.31], ["O", 2.1, 0.37, -1.21], ["O", 1.7, 1.02, 1.47], ["Hf", 1.87, -1.67, -0.59], ["Hf", -0.13, 0.63, 2.52], ["O", -2.15, 0.46, -1.41], ["Hf", -2.03, -1.52, -0.65], ["O", -0.07, -1.37, -2.25], ["O", -0.03, 2.64, 0.43], ["O", -0.09, 2.01, -2.01], ["Hf", 1.85, 2.22, -0.39], ["Hf", -1.88, 2.26, -0.39], ["O", -0.28, -1.37, 2.83], ["Hf", -0.22, 0.38, -3.27], ["O", 3.33, -1.21, 0.74]], "-1, not settled": [["O", 0.02, 2.41, 0.73], ["O", 2.43, -0.07, -0.73], ["O", -2.42, 0.02, -0.77], ["O", -0.07, -2.46, 0.74], ["O", -1.78, -0.42, 1.81], ["O", -0.45, 1.74, -1.84], ["O", 1.76, 0.4, 1.84], ["O", 0.35, -1.79, -1.83], ["Hf", 1.97, 1.77, 0.1], ["Hf", 1.75, -2.0, -0.11], ["Hf", -1.81, 1.97, -0.11], ["Hf", -1.99, -1.8, 0.09], ["Hf", -0.02, -0.03, 2.86], ["Hf", -0.05, -0.03, -2.87], ["O", 1.88, -0.16, -3.44], ["O", 0.09, 1.9, 3.44]], "-2, not settled": [["O", 1.13, 1.8, -1.24], ["O", 1.2, -1.71, -1.37], ["Hf", -1.49, -1.95, 0.78], ["Hf", -1.36, 2.01, 0.86], ["O", 0.61, -2.09, 1.4], ["Hf", 0.87, 0.14, -2.45], ["O", -2.49, -0.03, 0.84], ["O", 0.74, 2.37, 1.33], ["O", 2.81, -0.04, -0.35], ["O", -1.03, 1.0, 2.6], ["O", 2.23, 0.17, 2.1], ["O", -1.17, 0.22, -2.84], ["Hf", 2.4, -1.92, 0.42], ["Hf", 2.49, 1.81, 0.46], ["Hf", 0.61, 0.11, 3.34], ["O", -2.85, 1.83, -0.88]], "-3, not settled": [["O", 1.11, 1.79, -1.23], ["O", 1.23, -1.72, -1.39], ["Hf", -1.47, -1.93, 0.81], ["Hf", -1.36, 1.98, 0.87], ["Hf", 0.83, 0.13, -2.47], ["O", -2.47, -0.03, 0.89], ["O", 0.63, -2.18, 1.36], ["O", 2.82, -0.03, -0.34], ["O", 0.73, 2.41, 1.35], ["Hf", 2.47, 1.79, 0.48], ["Hf", 2.4, -1.91, 0.42], ["O", 2.27, 0.17, 2.12], ["O", -1.14, 1.14, 2.7], ["O", -1.2, 0.2, -2.95], ["Hf", 0.52, 0.11, 3.18], ["O", -2.84, 1.79, -0.89]]}}}, "notes": {"on all the methods": ["Charges from +4 to −3 were calculated, in a supercell of 60 atoms whose images lie 9.5 Å apart. There, at one mean-value k-point, away from Γ, VASP relaxed 30 defect structures with PBEsol, and then, with r²SCAN, the best at each charge that the defect held. A relaxation stops, often at its first step in the second functional, once it is predicted to gain under 4 meV more in the first or 8 meV in the second (16 after its first step), and that gain is counted. One that runs out of steps may have up to 50 meV left. The size correction (after Kumagai and Oba) uses a static permittivity of 17 to 175 by axis.", "Only its likeliest places were calculated, so a lower one may have been missed.", "A guest that takes a host atom's site, and leaves that atom between the others, can count as this defect too, but the search often misses such forms. The values aren't compared with those of the two as separate defects, which may cost less.", "Only the nearest neighbours are listed, so longer bonds may be left out.", "Every value leaves out spin–orbit coupling, which in r²SCAN hardly changes the host's gap. It is strong in the 5d shell of Au, so any level or spin that involves that shell is less sure.", "The host was relaxed with its symmetry kept. On a coarser k-mesh that both codes took, VASP's gap with the supercell's PAW files differs from our DFT code's in HSE06 by −0.059 eV (−0.9%), and in DD-RSH-CAM by −0.156 eV (−2.1%). The conduction-band bottom is set by our DFT code's gap, so depths below it from VASP's cells would change by as much against VASP's own.", "DD-RSH-CAM's share of exact exchange comes from the electronic permittivity in r²SCAN, and wasn't made self-consistent. Fitted to the screening in the random-phase approximation on r²SCAN's bands, its inverse range is 1.53 Å⁻¹.", "The search can miss a lower structure. In the quickest 59 settled defects of a random sample, twelve further random starting structures at each charge that they held lowered the least energy at some Fermi level by over 0.1 eV in 8, in r²SCAN's first supercell, and by up to 1.3 eV (26% of that gap). This record's search had no such random structures.", "To scale any error here, 0.1 eV is 1.6% of this crystal's gap in HSE06. The tests and other runs of ours that the methods' notes cite mostly used earlier builds of the programs."], "on r²SCAN": ["At a charge of −3, HSE06's search found another spin lower, by up to 0.27 eV. That may not have been run or counted in r²SCAN, so its energy there may be too high, and a level wrong or missing.", "The band edges are HSE06's, by our DFT code, 6.4 eV apart, with the top placed by VASP. Aligned by the mean electrostatic potential, HSE06's valence-band top lies 0.68 eV below r²SCAN's, and its conduction-band bottom 0.43 eV above r²SCAN's, whose gap is 5.25 eV with the supercell's settings. Unless it is said below, a deep level stays put while those edges move, so its depth changes by that edge's shift.", "The defect's levels aren't settled, since at a charge of −1 and −3 a rearrangement reached the far half of the cell. Started from the same rearrangement, the perfect supercell gains nothing that matters in PBEsol, so the rearrangement is the defect's own, and reaches too far for this cell.", "The study goes on without counting those runs of the defect, so none of the numbers below is settled.", "At a charge of +3, it has 4 O at 1.97 to 2.01 Å. At a charge of +4, with one unpaired electron and 78% of the atoms' spin on one Au and two O, it has 6 O at 1.98 to 2.26 Å, and one Hf atom has moved 0.7 Å away from it. At a charge of +1, it has 8 O at 2.27 to 2.48 Å and 4 Hf at 2.73 to 2.77 Å. At a charge of 0, with one unpaired electron and 46% of the atoms' spin on one Au and one O, it has 7 O at 2.28 to 2.68 Å and 3 Hf at 2.58 to 2.61 Å, and one O atom has moved 1.1 Å away from it. At a charge of −1, it has 8 O at 2.51 to 2.58 Å and 6 Hf at 2.65 to 2.87 Å, and 4 O atoms have moved 0.7 Å away from it.", "Where the energy is below zero, the defect would form until it had moved the Fermi level.", "Its luminescence isn't settled, since its levels aren't, so these numbers are only for information. The atoms then move, by 13.5 amu^½ Å in mass-weighted distance, and give 1.16 eV to phonons, so the emission peaks at 2.69 eV. Of that relaxation, 0.42 eV is the correction for the cell's size, mostly for the ions' polarisation beyond it. The motion and its forces are only those within the cell. By the forces that set off that motion, the phonons' mean energy is 57 meV, and so the Huang–Rhys factor is 20. That makes the band 0.61 eV wide at half its height in the cold, and 0.68 eV at 300 K. The two states' parabolas cross 1.5 eV up, which is the classical barrier to capture without light. Any error in HSE06's gap passes into these energies.", "At a charge of −1 and −3 at least one starting structure didn't settle, or moved atoms too far out for this cell, and is left out. Where Au has a partly filled d or f shell, its levels are less sure, since r²SCAN misplaces such a shell. The search stops at a charge of +4, though the defect may have more electrons to lose. So a level may be missing, and the formation energy too high where the Fermi level is low. Runs beyond it were made, but some didn't settle or moved atoms too far out for this cell. The search stops at a charge of −3, though the defect may have room for more electrons. So a level may be missing, and the formation energy too high where the Fermi level is high. Runs beyond it were made, but some didn't settle or moved atoms too far out for this cell.", "These further numbers aren't settled. States at a charge of −1 and −3 aren't counted, since a rearrangement reached the far half of the cell.", "The chemical potentials rest on energies at 0 K in r²SCAN, by our DFT code, of the elements, the host and any competing phases, each relaxed within its symmetry and searched for lower magnetic states in small cells. Those phases were picked from lists of known and predicted crystals by earlier calculations and learned potentials' estimates, so one may have been missed. Unmeasured cells that seem to be only the host with a little of the guest weren't counted."], "on HSE06": ["The defect's levels aren't settled, since at a charge of −1 and −3 a rearrangement reached the far half of the cell. Started from the same rearrangement, the perfect supercell gains nothing that matters in PBEsol, so the rearrangement is the defect's own, and reaches too far for this cell. The study goes on without counting those runs of the defect, so none of the numbers below is settled.", "Our DFT code then relaxed the perfect cell and ten of the defect's structures in HSE06, on the same lattice. The perfect cell's atoms moved by up to 0.02 Å, which gained 0.04 eV, and the defect's structures were given the same moves beforehand. The valence-band top and the gap of 6.33 eV are HSE06's by our DFT code for the crystal's own cell, whose atoms were relaxed likewise, but on a k-mesh and with its symmetry kept. That narrowed the gap by 0.03 eV.", "At each structure's end our DFT code searched for a lower electronic state, with the net spin free. The atoms were held in that search, so it can miss a state that is lower only once they have moved. At a charge of −3 the state that counts is that search's, with no net spin, and lies 0.27 eV below the state with two unpaired electrons from which the search began, which is part of its gain on relaxing.", "It takes more than one electron at once (negative U), and there the charge +2 lies 0.20 eV higher. (+1/−1) lies 4.13 eV above the valence-band top and 2.21 eV below the conduction-band bottom.", "At a charge of +3, it has 4 O at 1.94 to 1.99 Å. At a charge of +4, with one unpaired electron and 81% of the atoms' spin on one Au and two O, it has 6 O at 1.95 to 2.24 Å, and one Hf atom has moved 0.7 Å away from it. At a charge of +1, it has 8 O at 2.27 to 2.46 Å and 4 Hf at 2.73 to 2.76 Å. At a charge of −1, it has 8 O at 2.50 to 2.58 Å and 6 Hf at 2.65 to 2.87 Å, and 4 O atoms have moved 0.6 to 0.7 Å away from it. At a charge of −2, with one unpaired electron and 56% of the atoms' spin on two Hf, it has 6 O at 2.44 to 2.82 Å and 3 Hf at 2.56 to 2.61 Å, and one O atom has moved 2.0 Å away from it.", "The defect's own relaxation in HSE06 gained 0.06 eV at +4, 0.04 eV at +3, 0.03 eV at +2, 0.02 eV at +1, 0.04 eV at 0, 0.03 eV at −1, 0.06 eV at −2 and 0.33 eV at −3.", "At a charge of −1 the defect can capture a hole from the valence-band top, which frees 4.03 eV. Its luminescence isn't settled, since its levels aren't, so these numbers are only for information. The atoms then move, by 14.7 amu^½ Å in mass-weighted distance, and give 1.30 eV to phonons, so the emission peaks at 2.74 eV. Of that relaxation, 0.43 eV is the correction for the cell's size, mostly for the ions' polarisation beyond it. The motion and its forces are only those within the cell. By the forces that set off that motion, the phonons' mean energy is 55 meV, and so the Huang–Rhys factor is 24. That makes the band 0.63 eV wide at half its height in the cold, and 0.71 eV at 300 K. The two states' parabolas cross 1.4 eV up, which is the classical barrier to capture without light. Any error in HSE06's gap passes into these energies. This capture is at the level (0/−1), 4.03 eV above the valence-band top and 2.30 eV below the conduction-band bottom. That isn't among the levels above, since the state at a charge of 0 misses being stable by 0.09 eV where it comes nearest. In that state, with one unpaired electron and 44% of the atoms' spin on one Au and one O, it has 7 O at 2.29 to 2.65 Å and 3 Hf at 2.58 to 2.62 Å, and one O atom has moved 1.1 Å away from it.", "At a charge of −1 and −3 at least one starting structure didn't settle, or moved atoms too far out for this cell, and is left out. Where Au has a partly filled d or f shell, its levels are less sure, since its starting structures and spins come from semilocal functionals, and a hybrid too can misplace such a shell. The search stops at a charge of +4, though the defect may have more electrons to lose. So a level may be missing where the Fermi level is low. Runs beyond it were made, but some didn't settle or moved atoms too far out for this cell. The search stops at a charge of −3, though the defect may have room for more electrons. So a level may be missing where the Fermi level is high. Runs beyond it were made, but some didn't settle or moved atoms too far out for this cell.", "These further numbers aren't settled. States at a charge of −1 and −3 aren't counted, since a rearrangement reached the far half of the cell before the hybrid's own relaxation. If they are counted, then by HSE06's own states, at +4, +3, +2, +1, 0, −1, −2 and −3, (+1/−1) lies 2.62 eV below the conduction-band bottom, and (−1/−3) lies 1.29 eV below the conduction-band bottom.", "At a charge of −2 it has pushed one O so far that it may have taken that atom's site, and left that atom as the interstitial. The two may then cost less apart."], "on DD-RSH-CAM": ["The defect's levels aren't settled, since at a charge of −1 and −3 a rearrangement reached the far half of the cell. Started from the same rearrangement, the perfect supercell gains nothing that matters in PBEsol, so the rearrangement is the defect's own, and reaches too far for this cell. The study goes on without counting those runs of the defect, so none of the numbers below is settled.", "Our DFT code then relaxed the perfect cell and ten of the defect's structures in DD-RSH-CAM, on the same lattice. The perfect cell's atoms moved by up to 0.02 Å, which gained 0.02 eV, and the defect's structures were given the same moves beforehand. The valence-band top and the gap of 7.35 eV are DD-RSH-CAM's by our DFT code for the crystal's own cell, whose atoms were relaxed likewise, but on a k-mesh and with its symmetry kept. That narrowed the gap by 0.01 eV. DD-RSH-CAM's share of exact exchange falls from 100% at short range to 21% at long range, which is the inverse of the crystal's electronic permittivity, and is half way between at 0.3 Å. Where a band edge is made of d levels whose shell isn't full, DD-RSH-CAM's gap can be far too wide: by 1 to 3 eV in the monoxides from MnO to NiO (Liu et al., 2020, J. Phys.: Condens. Matter 32, 015502). In our tests it is 0.7 eV too wide in TiO₂, whose shell is empty, and in LiCoO₂, whose cobalt has no moment, it is 6.5 eV where HSE06 gives 4.2.", "At each structure's end our DFT code searched for a lower electronic state, with the net spin free. The atoms were held in that search, so it can miss a state that is lower only once they have moved. At a charge of −3 the state that counts is that search's, with no net spin, and lies 0.26 eV below the state with two unpaired electrons from which the search began, which is part of its gain on relaxing.", "It takes more than one electron at once (negative U), and there the charge +2 lies 0.18 eV higher. (+1/−1) lies 4.85 eV above the valence-band top and 2.50 eV below the conduction-band bottom.", "That puts (+4/+3) 5.13 eV, (+3/+1) 4.29 eV, (+1/0) 2.51 eV, (0/−1) 2.46 eV, (−1/−2) 1.91 eV and (−2/−3) 1.26 eV below HSE06's conduction-band bottom.", "At a charge of +3, it has 4 O at 1.94 to 1.99 Å. At a charge of +4, with one unpaired electron and 82% of the atoms' spin on one Au and two O, it has 6 O at 1.95 to 2.25 Å, and one Hf atom has moved 0.7 Å away from it. At a charge of +1, it has 8 O at 2.27 to 2.46 Å and 4 Hf at 2.73 to 2.76 Å. At a charge of −1, it has 8 O at 2.50 to 2.58 Å and 6 Hf at 2.66 to 2.88 Å, and 4 O atoms have moved 0.6 to 0.7 Å away from it. At a charge of −2, with one unpaired electron and 56% of the atoms' spin on two Hf, it has 7 O at 2.45 to 2.98 Å and 3 Hf at 2.57 to 2.61 Å, and one O atom has moved 2.0 Å away from it.", "The defect's own relaxation in DD-RSH-CAM gained 0.08 eV at +4, 0.06 eV at +3, 0.04 eV at +2, 0.02 eV at +1, 0.04 eV at 0, 0.03 eV at −1, 0.05 eV at −2 and 0.31 eV at −3.", "At a charge of +3 the defect can capture an electron from the conduction-band bottom, which frees 4.56 eV. Its luminescence isn't settled, since its levels aren't, so these numbers are only for information. The atoms then move, by 4.8 amu^½ Å in mass-weighted distance, and give 1.72 eV to phonons, so the emission peaks at 2.84 eV. Of that relaxation, 0.49 eV is the correction for the cell's size, mostly for the ions' polarisation beyond it. The motion and its forces are only those within the cell. By the forces that set off that motion, the phonons' mean energy is 73 meV, and so the Huang–Rhys factor is 23. That makes the band 0.84 eV wide at half its height in the cold, and 0.89 eV at 300 K. The two states' parabolas cross 1.2 eV up, which is the classical barrier to capture without light. Any error in DD-RSH-CAM's gap passes into these energies. This capture is at the level (+3/+2), 2.79 eV above the valence-band top and 4.56 eV below the conduction-band bottom. That isn't among the levels above, since the state at a charge of +2 misses being stable by 0.18 eV where it comes nearest.", "At a charge of −1 and −3 at least one starting structure didn't settle, or moved atoms too far out for this cell, and is left out. Where Au has a partly filled d or f shell, its levels are less sure, since its starting structures and spins come from semilocal functionals, and a hybrid too can misplace such a shell. The search stops at a charge of +4, though the defect may have more electrons to lose. So a level may be missing where the Fermi level is low. Runs beyond it were made, but some didn't settle or moved atoms too far out for this cell. The search stops at a charge of −3, though the defect may have room for more electrons. So a level may be missing where the Fermi level is high. Runs beyond it were made, but some didn't settle or moved atoms too far out for this cell.", "These further numbers aren't settled. States at a charge of −1 and −3 aren't counted, since a rearrangement reached the far half of the cell before the hybrid's own relaxation. If they are counted, then by DD-RSH-CAM's own states, at +4, +3, +2, +1, 0, −1, −2 and −3, (+1/−1) lies 2.86 eV below the conduction-band bottom, and (−1/−3) lies 1.63 eV below the conduction-band bottom.", "At a charge of −2 it has pushed one O so far that it may have taken that atom's site, and left that atom as the interstitial. The two may then cost less apart."]}, "run_times": ["HSE06 single point, with a search for lower states, in our DFT code, 2 runs (60 to 61 atoms): 285 to 390 s each on 8 vCPUs (AMD EPYC).", "HSE06 relaxation, with a search for lower states, in our DFT code, 12 runs (60 to 61 atoms): 189 to 4,347 s each on 8 vCPUs (AMD EPYC).", "HSE06 band edges of the host in our DFT code (6 atoms): 10 s on 16 vCPUs (AMD EPYC).", "HSE06 relaxation of the host's own cell in our DFT code (6 atoms): 26 s on 8 vCPUs (Intel Xeon).", "HSE06 band edges of the host in our DFT code (6 atoms): 33 s on 8 vCPUs (Intel Xeon).", "DD-RSH-CAM single point, with a search for lower states, in our DFT code, 2 runs (60 to 61 atoms): 394 to 470 s each on 8 vCPUs (AMD EPYC).", "DD-RSH-CAM relaxation, with a search for lower states, in our DFT code, 11 runs (60 to 61 atoms): 292 to 7,242 s each on 8 vCPUs (AMD EPYC, Intel Xeon).", "DD-RSH-CAM band edges of the host in our DFT code (6 atoms): 11 s on 16 vCPUs (AMD EPYC).", "DD-RSH-CAM relaxation of the host's own cell in our DFT code (6 atoms): 35 s on 8 vCPUs (AMD EPYC).", "DD-RSH-CAM band edges of the host in our DFT code (6 atoms): 24 s on 8 vCPUs (AMD EPYC)."]}